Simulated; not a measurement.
{"material": "amorphous Ge₀.₇Er₀.₃O₁.₈₅ on GaN", "family": "amorphous insulators on GaN and silicon carbide", "design": {"channel": "GaN", "host": "Ge", "guest": "Er", "share": 0.3, "nitrogen": 0}, "what": "one periodic stack of amorphous Ge₀.₇Er₀.₃O₁.₈₅ and GaN(0001), with two interfaces", "formula": "Er12Ga120Ge28H18N120O83", "method": "Quenched from the melt with the learned potential PET-MAD, and partly relaxed in r²SCAN (our DFT code) with the channel's inner planes held. The barriers use this stack's line-up, HSE06 edges for the channel, and dielectric-dependent PBE0 edges for the vibrating glass. The channel is two mirrored halves, whose backs are capped with hydrogen and face each other across a gap.", "check_against_measurements": {"summary": "Barriers for holes were compared with 18 photoemission values from three groups, mostly of simple oxides on GaN. A change of insulator within one group's values was 0.63 eV off, against 1.03 eV for predicting no change, but among the metal oxides alone it was hardly better than predicting no change. Barriers for electrons failed the same check (1.6 eV off, no better than no change), and oxynitrides, the interface's own dipole and the other properties are unchecked.", "properties": {"barrier for holes": {"bar": "missed, with an error in a change of 0.63 eV, where 0.5 was allowed and predicting no change gives 1.03", "least_change_taken_as_resolved": "0.65 eV"}}, "failed": {"barrier for electrons": "an error in a change of 1.63 eV, against a bar of 0.50 and 1.60 for predicting no change"}}, "known_limit": "Against 12 measured cases on GaN and SiC, ten of this method's conduction edges were within about 0.8 eV, as often high as low. MgO's was about 3 eV too low, and that of an oxide of Al and Ti 1.5 eV too high. So a change in the barrier for electrons between insulators was no better than predicting none. Where our DFT code holds a lanthanide's 4f shell in the core, it uses pslibrary's PAW files with an added f projector. That projector was set by agreement with VASP, so a repeat in VASP isn't wholly independent.", "caveats": ["The learned potential treated Er as Y. DFT has Er with its 4f shell in the core, so the edges leave out any 4f levels.", "By our own rule, a cell is partly crystallised if its cations' strongest Bragg peak is over half a perfect crystal's. Glassy ones have 0.15 to 0.4 of it, and some lie between.", "The hybrid's gaps of these glasses can miss those of real films by about 2 eV either way. Silica's is 9.9 eV against a measured 8.9 (Afanas'ev and Stesmans, 2000), and MgO's barriers on GaN are 2.3 eV for holes and 0.1 for electrons, against a measured 1.2 and 2.8 (Supardan and colleagues, 2019)."], "quench_ps": 13.8, "partly_crystallised": false, "strongest_bragg_peak_of_the_cations": 0.151, "barriers_ev": {"electrons": 1.131, "holes": 1.594}, "r2scan_gap_at_one_k_point_ev": 1.718, "largest_force_left_ev_angstrom": 0.336, "structure_from_learned_potential": {"lattice_angstrom": [[9.567, 5.524, 0.0], [-9.567, 5.524, 0.0], [0.0, 0.0, 46.359]], "sites_fractional": [["Ga", 0.0021, 0.5028, 0.6055], ["Ga", 0.1711, 0.844, 0.6042], ["Ga", 0.9989, 0.012, 0.605], ["Ga", 0.1724, 0.3414, 0.6033], ["Ga", 0.3354, 0.6719, 0.6059], ["Ga", 0.3326, 0.1755, 0.6036], ["Ga", 0.5031, 0.5069, 0.6058], ["Ga", 0.67, 0.8397, 0.6068], ["Ga", 0.5006, 0.0104, 0.6064], ["Ga", 0.6689, 0.3468, 0.6053], ["Ga", 0.8409, 0.6716, 0.6055], ["Ga", 0.8368, 0.1755, 0.6025], ["N", 0.167, 0.6734, 0.5927], ["N", 0.3349, 0.0077, 0.5907], ["N", 0.1665, 0.1724, 0.5901], ["N", 0.3379, 0.5086, 0.59], ["N", 0.5025, 0.8419, 0.5932], ["N", 0.5005, 0.3397, 0.591], ["N", 0.6746, 0.6739, 0.5929], ["N", 0.8307, 0.0057, 0.5903], ["N", 0.6685, 0.1774, 0.5923], ["N", 0.8401, 0.5082, 0.5908], ["N", 0.0019, 0.8424, 0.5927], ["N", 0.0045, 0.3405, 0.5906], ["Ga", 0.1669, 0.6671, 0.5497], ["Ga", 0.3339, 0.001, 0.5489], ["Ga", 0.1665, 0.1672, 0.5486], ["Ga", 0.3343, 0.5013, 0.5489], ["Ga", 0.5006, 0.8344, 0.5502], ["Ga", 0.5001, 0.3345, 0.5492], ["Ga", 0.6676, 0.6676, 0.55], ["Ga", 0.8326, 1.0, 0.5489], ["Ga", 0.6662, 0.168, 0.5495], ["Ga", 0.8343, 0.5011, 0.549], ["Ga", 0.9999, 0.8345, 0.5496], ["Ga", 0.001, 0.3345, 0.5487], ["N", 0.0, 0.5, 0.5354], ["N", 0.1667, 0.8333, 0.5354], ["N", 0.0, 0.0, 0.5354], ["N", 0.1667, 0.3333, 0.5354], ["N", 0.3333, 0.6667, 0.5354], ["N", 0.3333, 0.1667, 0.5354], ["N", 0.5, 0.5, 0.5354], ["N", 0.6667, 0.8333, 0.5354], ["N", 0.5, 0.0, 0.5354], ["N", 0.6667, 0.3333, 0.5354], ["N", 0.8333, 0.6667, 0.5354], ["N", 0.8333, 0.1667, 0.5354], ["Ga", 0.0, 0.5, 0.4932], ["Ga", 0.1667, 0.8333, 0.4932], ["Ga", 0.0, 0.0, 0.4932], ["Ga", 0.1667, 0.3333, 0.4932], ["Ga", 0.3333, 0.6667, 0.4932], ["Ga", 0.3333, 0.1667, 0.4932], ["Ga", 0.5, 0.5, 0.4932], ["Ga", 0.6667, 0.8333, 0.4932], ["Ga", 0.5, 0.0, 0.4932], ["Ga", 0.6667, 0.3333, 0.4932], ["Ga", 0.8333, 0.6667, 0.4932], ["Ga", 0.8333, 0.1667, 0.4932], ["N", 0.1667, 0.6667, 0.4794], ["N", 0.3333, 1.0, 0.4794], ["N", 0.1667, 0.1667, 0.4794], ["N", 0.3333, 0.5, 0.4794], ["N", 0.5, 0.8333, 0.4794], ["N", 0.5, 0.3333, 0.4794], ["N", 0.6667, 0.6667, 0.4794], ["N", 0.8333, 1.0, 0.4794], ["N", 0.6667, 0.1667, 0.4794], ["N", 0.8333, 0.5, 0.4794], ["N", 0.0, 0.8333, 0.4794], ["N", 1.0, 0.3333, 0.4794], ["Ga", 0.1667, 0.6667, 0.4372], ["Ga", 0.3333, 1.0, 0.4372], ["Ga", 0.1667, 0.1667, 0.4372], ["Ga", 0.3333, 0.5, 0.4372], ["Ga", 0.5, 0.8333, 0.4372], ["Ga", 0.5, 0.3333, 0.4372], ["Ga", 0.6667, 0.6667, 0.4372], ["Ga", 0.8333, 1.0, 0.4372], ["Ga", 0.6667, 0.1667, 0.4372], ["Ga", 0.8333, 0.5, 0.4372], ["Ga", 0.0, 0.8333, 0.4372], ["Ga", 1.0, 0.3333, 0.4372], ["N", 0.0, 0.5, 0.4233], ["N", 0.1667, 0.8333, 0.4233], ["N", 0.0, 0.0, 0.4233], ["N", 0.1667, 0.3333, 0.4233], ["N", 0.3333, 0.6667, 0.4233], ["N", 0.3333, 0.1667, 0.4233], ["N", 0.5, 0.5, 0.4233], ["N", 0.6667, 0.8333, 0.4233], ["N", 0.5, 0.0, 0.4233], ["N", 0.6667, 0.3333, 0.4233], ["N", 0.8333, 0.6667, 0.4233], ["N", 0.8333, 0.1667, 0.4233], ["Ga", 0.0, 0.5, 0.3811], ["Ga", 0.1667, 0.8333, 0.3811], ["Ga", 0.0, 0.0, 0.3811], ["Ga", 0.1667, 0.3333, 0.3811], ["Ga", 0.3333, 0.6667, 0.3811], ["Ga", 0.3333, 0.1667, 0.3811], ["Ga", 0.5, 0.5, 0.3811], ["Ga", 0.6667, 0.8333, 0.3811], ["Ga", 0.5, 0.0, 0.3811], ["Ga", 0.6667, 0.3333, 0.3811], ["Ga", 0.8333, 0.6667, 0.3811], ["Ga", 0.8333, 0.1667, 0.3811], ["N", 0.1667, 0.6667, 0.3673], ["N", 0.3333, 1.0, 0.3673], ["N", 0.1667, 0.1667, 0.3673], ["N", 0.3333, 0.5, 0.3673], ["N", 0.5, 0.8333, 0.3673], ["N", 0.5, 0.3333, 0.3673], ["N", 0.6667, 0.6667, 0.3673], ["N", 0.8333, 1.0, 0.3673], ["N", 0.6667, 0.1667, 0.3673], ["N", 0.8333, 0.5, 0.3673], ["N", 0.0, 0.8333, 0.3673], ["N", 1.0, 0.3333, 0.3673], ["H", 0.3333, 1.0, 0.3453], ["H", 0.1667, 0.1667, 0.3453], ["H", 0.3333, 0.5, 0.3453], ["H", 0.5, 0.8333, 0.3453], ["H", 0.6667, 0.6667, 0.3453], ["H", 0.6667, 0.1667, 0.3453], ["H", 0.8333, 0.5, 0.3453], ["H", 0.0, 0.8333, 0.3453], ["H", 1.0, 0.3333, 0.3453], ["Ga", 0.9954, 0.4819, 0.9975], ["Ga", 0.166, 0.8284, 0.9981], ["Ga", 0.9985, 0.9921, 0.0017], ["Ga", 0.1692, 0.3257, 0.9987], ["Ga", 0.3302, 0.6582, 0.9966], ["Ga", 0.33, 0.1555, 0.9993], ["Ga", 0.4967, 0.4928, 0.998], ["Ga", 0.665, 0.8246, 0.9996], ["Ga", 0.4982, 0.9897, 0.0003], ["Ga", 0.6652, 0.3276, 0.0071], ["Ga", 0.8362, 0.6608, 0.9979], ["Ga", 0.8321, 0.1569, 0.0017], ["N", 0.1592, 0.6564, 0.0116], ["N", 0.3335, 0.9932, 0.0134], ["N", 0.1672, 0.1595, 0.0142], ["N", 0.3323, 0.4939, 0.0132], ["N", 0.4965, 0.8231, 0.0137], ["N", 0.4964, 0.3251, 0.0137], ["N", 0.6659, 0.6576, 0.0123], ["N", 0.8304, 0.9914, 0.0148], ["N", 0.6657, 0.1601, 0.0144], ["N", 0.835, 0.4915, 0.0137], ["N", 0.0003, 0.8247, 0.0141], ["N", 0.0008, 0.3224, 0.0135], ["Ga", 0.1661, 0.6655, 0.0543], ["Ga", 0.3328, 0.9989, 0.0556], ["Ga", 0.1667, 0.1663, 0.0559], ["Ga", 0.3332, 0.5, 0.055], ["Ga", 0.499, 0.8308, 0.0554], ["Ga", 0.4977, 0.3327, 0.0564], ["Ga", 0.6667, 0.6653, 0.0549], ["Ga", 0.8329, 0.9982, 0.0563], ["Ga", 0.6664, 0.1644, 0.057], ["Ga", 0.836, 0.5013, 0.0561], ["Ga", 0.0006, 0.8318, 0.0557], ["Ga", 0.0011, 0.3328, 0.0557], ["N", 0.0, 0.5, 0.0698], ["N", 0.1667, 0.8333, 0.0698], ["N", 0.0, 0.0, 0.0698], ["N", 0.1667, 0.3333, 0.0698], ["N", 0.3333, 0.6667, 0.0698], ["N", 0.3333, 0.1667, 0.0698], ["N", 0.5, 0.5, 0.0698], ["N", 0.6667, 0.8333, 0.0698], ["N", 0.5, 0.0, 0.0698], ["N", 0.6667, 0.3333, 0.0698], ["N", 0.8333, 0.6667, 0.0698], ["N", 0.8333, 0.1667, 0.0698], ["Ga", 0.0, 0.5, 0.112], ["Ga", 0.1667, 0.8333, 0.112], ["Ga", 0.0, 0.0, 0.112], ["Ga", 0.1667, 0.3333, 0.112], ["Ga", 0.3333, 0.6667, 0.112], ["Ga", 0.3333, 0.1667, 0.112], ["Ga", 0.5, 0.5, 0.112], ["Ga", 0.6667, 0.8333, 0.112], ["Ga", 0.5, 0.0, 0.112], ["Ga", 0.6667, 0.3333, 0.112], ["Ga", 0.8333, 0.6667, 0.112], ["Ga", 0.8333, 0.1667, 0.112], ["N", 0.1667, 0.6667, 0.1259], ["N", 0.3333, 1.0, 0.1259], ["N", 0.1667, 0.1667, 0.1259], ["N", 0.3333, 0.5, 0.1259], ["N", 0.5, 0.8333, 0.1259], ["N", 0.5, 0.3333, 0.1259], ["N", 0.6667, 0.6667, 0.1259], ["N", 0.8333, 1.0, 0.1259], ["N", 0.6667, 0.1667, 0.1259], ["N", 0.8333, 0.5, 0.1259], ["N", 0.0, 0.8333, 0.1259], ["N", 1.0, 0.3333, 0.1259], ["Ga", 0.1667, 0.6667, 0.1681], ["Ga", 0.3333, 1.0, 0.1681], ["Ga", 0.1667, 0.1667, 0.1681], ["Ga", 0.3333, 0.5, 0.1681], ["Ga", 0.5, 0.8333, 0.1681], ["Ga", 0.5, 0.3333, 0.1681], ["Ga", 0.6667, 0.6667, 0.1681], ["Ga", 0.8333, 1.0, 0.1681], ["Ga", 0.6667, 0.1667, 0.1681], ["Ga", 0.8333, 0.5, 0.1681], ["Ga", 0.0, 0.8333, 0.1681], ["Ga", 1.0, 0.3333, 0.1681], ["N", 0.0, 0.5, 0.1819], ["N", 0.1667, 0.8333, 0.1819], ["N", 0.0, 0.0, 0.1819], ["N", 0.1667, 0.3333, 0.1819], ["N", 0.3333, 0.6667, 0.1819], ["N", 0.3333, 0.1667, 0.1819], ["N", 0.5, 0.5, 0.1819], ["N", 0.6667, 0.8333, 0.1819], ["N", 0.5, 0.0, 0.1819], ["N", 0.6667, 0.3333, 0.1819], ["N", 0.8333, 0.6667, 0.1819], ["N", 0.8333, 0.1667, 0.1819], ["Ga", 0.0, 0.5, 0.2241], ["Ga", 0.1667, 0.8333, 0.2241], ["Ga", 0.0, 0.0, 0.2241], ["Ga", 0.1667, 0.3333, 0.2241], ["Ga", 0.3333, 0.6667, 0.2241], ["Ga", 0.3333, 0.1667, 0.2241], ["Ga", 0.5, 0.5, 0.2241], ["Ga", 0.6667, 0.8333, 0.2241], ["Ga", 0.5, 0.0, 0.2241], ["Ga", 0.6667, 0.3333, 0.2241], ["Ga", 0.8333, 0.6667, 0.2241], ["Ga", 0.8333, 0.1667, 0.2241], ["N", 0.1667, 0.6667, 0.2379], ["N", 0.3333, 1.0, 0.2379], ["N", 0.1667, 0.1667, 0.2379], ["N", 0.3333, 0.5, 0.2379], ["N", 0.5, 0.8333, 0.2379], ["N", 0.5, 0.3333, 0.2379], ["N", 0.6667, 0.6667, 0.2379], ["N", 0.8333, 1.0, 0.2379], ["N", 0.6667, 0.1667, 0.2379], ["N", 0.8333, 0.5, 0.2379], ["N", 0.0, 0.8333, 0.2379], ["N", 1.0, 0.3333, 0.2379], ["H", 0.3333, 1.0, 0.2599], ["H", 0.1667, 0.1667, 0.2599], ["H", 0.3333, 0.5, 0.2599], ["H", 0.5, 0.8333, 0.2599], ["H", 0.6667, 0.6667, 0.2599], ["H", 0.6667, 0.1667, 0.2599], ["H", 0.8333, 0.5, 0.2599], ["H", 0.0, 0.8333, 0.2599], ["H", 1.0, 0.3333, 0.2599], ["O", 0.2605, 0.2129, 0.7792], ["Ge", 0.6643, 0.6283, 0.84], ["O", 0.5161, 0.3714, 0.8165], ["Ge", 0.4748, 0.6969, 0.7869], ["O", 0.3059, 0.6417, 0.9585], ["O", 0.8621, 0.7151, 0.7512], ["O", 0.9903, 0.206, 0.8607], ["O", 0.4879, 0.048, 0.6449], ["O", 0.9835, 0.6634, 0.9027], ["O", 0.0578, 0.9685, 0.82], ["Ge", 0.0657, 0.7848, 0.6723], ["O", 0.6373, 0.9647, 0.9082], ["O", 0.4461, 0.0856, 0.915], ["O", 0.9133, 0.025, 0.693], ["O", 0.7858, 0.2511, 0.9134], ["O", 0.1926, 0.887, 0.6455], ["Ge", 0.8158, 0.0204, 0.6622], ["O", 0.3168, 0.4579, 0.6932], ["O", 0.2277, 0.8362, 0.742], ["O", 0.7946, 0.3634, 0.6872], ["O", 0.325, 0.1525, 0.9584], ["Ge", 0.7058, 0.9924, 0.8127], ["Ge", 0.275, 0.9812, 0.932], ["O", 0.6685, 0.8376, 0.9599], ["Ge", 0.3266, 0.3129, 0.9439], ["O", 0.6538, 0.4509, 0.7516], ["Ge", 0.6499, 0.4345, 0.7899], ["Er", 0.1021, 0.1936, 0.8231], ["Ge", 0.9322, 0.2697, 0.9347], ["Er", 0.4594, 0.3208, 0.8724], ["O", 0.8029, 0.2484, 0.7586], ["O", 0.2259, 0.6105, 0.7398], ["Ge", 0.1964, 0.7107, 0.7729], ["O", 0.2387, 0.8795, 0.8531], ["Er", 0.9313, 0.14, 0.7348], ["O", 0.882, 0.0622, 0.803], ["Er", 0.4646, 0.949, 0.8766], ["O", 0.6495, 0.8362, 0.7913], ["O", 0.9571, 0.4668, 0.645], ["O", 0.6275, 0.3942, 0.9108], ["O", 0.4768, 0.4528, 0.9593], ["O", 0.6079, 0.058, 0.7974], ["Ge", 0.9132, 0.3261, 0.6697], ["Ge", 0.1151, 0.7294, 0.8758], ["O", 0.5367, 0.2397, 0.778], ["O", 0.5418, 0.0586, 0.7353], ["O", 0.3116, 0.1721, 0.6436], ["O", 0.5199, 0.5498, 0.8659], ["Er", 0.1489, 0.1912, 0.6761], ["O", 0.4913, 0.5325, 0.644], ["O", 0.2186, 0.4295, 0.8501], ["O", 0.6966, 0.0582, 0.6846], ["O", 0.6725, 0.4292, 0.6405], ["O", 0.8425, 0.6283, 0.9604], ["Ge", 0.9933, 0.9884, 0.9284], ["Er", 0.7847, 0.6245, 0.9189], ["O", 0.0125, 0.2951, 0.6933], ["Ge", 0.3384, 0.5157, 0.6581], ["O", 0.8605, 0.8539, 0.9071], ["O", 0.4603, 0.5897, 0.7591], ["O", 0.8477, 0.1832, 0.6435], ["Er", 0.8143, 0.9928, 0.879], ["Ge", 0.8138, 0.5552, 0.7355], ["O", 0.6997, 0.9155, 0.7318], ["O", 0.7855, 0.5907, 0.6988], ["O", 0.808, 0.4385, 0.802], ["Ge", 0.6204, 0.1496, 0.7668], ["O", 0.9853, 0.9523, 0.9639], ["Ge", 0.1765, 0.9065, 0.8201], ["O", 0.062, 0.3329, 0.7605], ["Er", 0.1495, 0.6188, 0.9309], ["Er", 0.1907, 0.0338, 0.7408], ["O", 0.3617, 0.7669, 0.7889], ["Ge", 0.9611, 0.4136, 0.7673], ["Ge", 0.6508, 0.9727, 0.9458], ["O", 0.1531, 0.5902, 0.8777], ["O", 0.2584, 0.8344, 0.9049], ["Ge", 0.8702, 0.5083, 0.8384], ["O", 0.428, 0.8232, 0.6999], ["O", 0.0812, 0.5456, 0.7904], ["O", 0.1721, 0.2984, 0.9593], ["O", 0.7286, 0.5178, 0.8553], ["O", 0.5229, 0.9994, 0.9612], ["O", 0.3365, 0.0281, 0.8035], ["O", 0.3098, 0.064, 0.6961], ["Ge", 0.801, 0.5014, 0.6664], ["O", 0.1658, 0.2017, 0.7228], ["O", 0.1086, 0.7956, 0.7896], ["Ge", 0.3748, 0.2036, 0.8049], ["O", 0.914, 0.6781, 0.6493], ["O", 0.9485, 0.1191, 0.9186], ["O", 0.1515, 0.0122, 0.9135], ["O", 0.7072, 0.6145, 0.8026], ["O", 0.3306, 0.3143, 0.9071], ["O", 0.6982, 0.862, 0.6461], ["Ge", 0.0571, 0.3929, 0.871], ["Ge", 0.2602, 0.7434, 0.7147], ["O", 0.6614, 0.9887, 0.8483], ["O", 0.9129, 0.3877, 0.8514], ["O", 0.0049, 0.6816, 0.8422], ["O", 0.9445, 0.5129, 0.739], ["O", 0.4222, 0.7418, 0.8676], ["O", 0.9797, 0.4254, 0.958], ["O", 0.1907, 0.3579, 0.6428], ["O", 0.9856, 0.0464, 0.643], ["O", 0.2921, 0.2005, 0.8391], ["O", 0.9693, 0.9741, 0.7508], ["Er", 0.8715, 0.844, 0.7921], ["O", 0.0628, 0.3902, 0.9097], ["Ge", 0.3503, 0.053, 0.6611], ["Ge", 0.6245, 0.237, 0.9069], ["Ge", 0.5901, 0.9592, 0.713], ["O", 0.8108, 0.1359, 0.9611], ["O", 0.7715, 0.8069, 0.8433], ["O", 0.1315, 0.6839, 0.6876], ["Ge", 0.3818, 0.5866, 0.8536], ["Er", 0.8266, 0.8209, 0.7157], ["O", 0.3136, 0.6496, 0.645], ["Er", 0.273, 0.4271, 0.7389], ["O", 0.4591, 0.6044, 0.819], ["O", 0.1981, 0.8459, 0.9583], ["O", 0.0356, 0.8764, 0.6981], ["O", 0.5727, 0.1927, 0.8703]]}, "structure_after_r2scan": {"lattice_angstrom": [[9.567, 5.524, 0.0], [-9.567, 5.524, 0.0], [0.0, 0.0, 46.359]], "sites_fractional": [["Ga", 0.0055, 0.5036, 0.6048], ["Ga", 0.1705, 0.8444, 0.6044], ["Ga", 0.0001, 0.0141, 0.6056], ["Ga", 0.1726, 0.3422, 0.6032], ["Ga", 0.337, 0.6741, 0.6062], ["Ga", 0.333, 0.1772, 0.6037], ["Ga", 0.5045, 0.5084, 0.6055], ["Ga", 0.6719, 0.8423, 0.6075], ["Ga", 0.4996, 0.0103, 0.6073], ["Ga", 0.6683, 0.3464, 0.6059], ["Ga", 0.8411, 0.6722, 0.6054], ["Ga", 0.838, 0.177, 0.6029], ["N", 0.1696, 0.6761, 0.5924], ["N", 0.3348, 0.0086, 0.591], ["N", 0.1671, 0.1733, 0.59], ["N", 0.3389, 0.5103, 0.5901], ["N", 0.5044, 0.844, 0.5934], ["N", 0.5016, 0.3409, 0.591], ["N", 0.6757, 0.676, 0.5929], ["N", 0.8325, 0.0076, 0.5906], ["N", 0.6678, 0.1769, 0.5929], ["N", 0.8396, 0.5074, 0.5914], ["N", 0.0019, 0.8433, 0.593], ["N", 0.005, 0.34, 0.5899], ["Ga", 0.1675, 0.6677, 0.5497], ["Ga", 0.334, 0.0012, 0.5491], ["Ga", 0.1665, 0.1673, 0.5487], ["Ga", 0.3343, 0.5015, 0.5489], ["Ga", 0.5009, 0.835, 0.5504], ["Ga", 0.5001, 0.3345, 0.5492], ["Ga", 0.6679, 0.6682, 0.55], ["Ga", 0.8329, 0.0003, 0.5491], ["Ga", 0.666, 0.1678, 0.5499], ["Ga", 0.8341, 0.5008, 0.5492], ["Ga", 0.9999, 0.8347, 0.5497], ["Ga", 0.0011, 0.3341, 0.5485], ["N", 0.0, 0.5, 0.5354], ["N", 0.1667, 0.8333, 0.5354], ["N", 0.0, 0.0, 0.5354], ["N", 0.1667, 0.3333, 0.5354], ["N", 0.3333, 0.6667, 0.5354], ["N", 0.3333, 0.1667, 0.5354], ["N", 0.5, 0.5, 0.5354], ["N", 0.6667, 0.8333, 0.5354], ["N", 0.5, 0.0, 0.5354], ["N", 0.6667, 0.3333, 0.5354], ["N", 0.8333, 0.6667, 0.5354], ["N", 0.8333, 0.1667, 0.5354], ["Ga", 0.0, 0.5, 0.4932], ["Ga", 0.1667, 0.8333, 0.4932], ["Ga", 0.0, 0.0, 0.4932], ["Ga", 0.1667, 0.3333, 0.4932], ["Ga", 0.3333, 0.6667, 0.4932], ["Ga", 0.3333, 0.1667, 0.4932], ["Ga", 0.5, 0.5, 0.4932], ["Ga", 0.6667, 0.8333, 0.4932], ["Ga", 0.5, 0.0, 0.4932], ["Ga", 0.6667, 0.3333, 0.4932], ["Ga", 0.8333, 0.6667, 0.4932], ["Ga", 0.8333, 0.1667, 0.4932], ["N", 0.1667, 0.6667, 0.4794], ["N", 0.3333, 1.0, 0.4794], ["N", 0.1667, 0.1667, 0.4794], ["N", 0.3333, 0.5, 0.4794], ["N", 0.5, 0.8333, 0.4794], ["N", 0.5, 0.3333, 0.4794], ["N", 0.6667, 0.6667, 0.4794], ["N", 0.8333, 1.0, 0.4794], ["N", 0.6667, 0.1667, 0.4794], ["N", 0.8333, 0.5, 0.4794], ["N", 0.0, 0.8333, 0.4794], ["N", 1.0, 0.3333, 0.4794], ["Ga", 0.1667, 0.6667, 0.4372], ["Ga", 0.3333, 1.0, 0.4372], ["Ga", 0.1667, 0.1667, 0.4372], ["Ga", 0.3333, 0.5, 0.4372], ["Ga", 0.5, 0.8333, 0.4372], ["Ga", 0.5, 0.3333, 0.4372], ["Ga", 0.6667, 0.6667, 0.4372], ["Ga", 0.8333, 1.0, 0.4372], ["Ga", 0.6667, 0.1667, 0.4372], ["Ga", 0.8333, 0.5, 0.4372], ["Ga", 0.0, 0.8333, 0.4372], ["Ga", 1.0, 0.3333, 0.4372], ["N", 0.0, 0.5, 0.4233], ["N", 0.1667, 0.8333, 0.4233], ["N", 0.0, 0.0, 0.4233], ["N", 0.1667, 0.3333, 0.4233], ["N", 0.3333, 0.6667, 0.4233], ["N", 0.3333, 0.1667, 0.4233], ["N", 0.5, 0.5, 0.4233], ["N", 0.6667, 0.8333, 0.4233], ["N", 0.5, 0.0, 0.4233], ["N", 0.6667, 0.3333, 0.4233], ["N", 0.8333, 0.6667, 0.4233], ["N", 0.8333, 0.1667, 0.4233], ["Ga", 0.0, 0.5, 0.3811], ["Ga", 0.1667, 0.8333, 0.3811], ["Ga", 0.0, 0.0, 0.3811], ["Ga", 0.1667, 0.3333, 0.3811], ["Ga", 0.3333, 0.6667, 0.3811], ["Ga", 0.3333, 0.1667, 0.3811], ["Ga", 0.5, 0.5, 0.3811], ["Ga", 0.6667, 0.8333, 0.3811], ["Ga", 0.5, 0.0, 0.3811], ["Ga", 0.6667, 0.3333, 0.3811], ["Ga", 0.8333, 0.6667, 0.3811], ["Ga", 0.8333, 0.1667, 0.3811], ["N", 0.1667, 0.6667, 0.3673], ["N", 0.3333, 1.0, 0.3673], ["N", 0.1667, 0.1667, 0.3673], ["N", 0.3333, 0.5, 0.3673], ["N", 0.5, 0.8333, 0.3673], ["N", 0.5, 0.3333, 0.3673], ["N", 0.6667, 0.6667, 0.3673], ["N", 0.8333, 1.0, 0.3673], ["N", 0.6667, 0.1667, 0.3673], ["N", 0.8333, 0.5, 0.3673], ["N", 0.0, 0.8333, 0.3673], ["N", 1.0, 0.3333, 0.3673], ["H", 0.3333, 1.0, 0.3453], ["H", 0.1667, 0.1667, 0.3453], ["H", 0.3333, 0.5, 0.3453], ["H", 0.5, 0.8333, 0.3453], ["H", 0.6667, 0.6667, 0.3453], ["H", 0.6667, 0.1667, 0.3453], ["H", 0.8333, 0.5, 0.3453], ["H", 0.0, 0.8333, 0.3453], ["H", 1.0, 0.3333, 0.3453], ["Ga", 0.9948, 0.4827, 0.9981], ["Ga", 0.1658, 0.8291, 0.9985], ["Ga", 0.9983, 0.9928, 0.0018], ["Ga", 0.1698, 0.3259, 0.9988], ["Ga", 0.3296, 0.6583, 0.9972], ["Ga", 0.3301, 0.1561, 0.9994], ["Ga", 0.4966, 0.4933, 0.9983], ["Ga", 0.6642, 0.8257, 0.9997], ["Ga", 0.4973, 0.9899, 0.0008], ["Ga", 0.6651, 0.3284, 0.0069], ["Ga", 0.835, 0.6614, 0.9982], ["Ga", 0.8312, 0.1572, 0.0018], ["N", 0.1589, 0.6569, 0.0119], ["N", 0.3331, 0.9939, 0.0137], ["N", 0.1673, 0.1595, 0.0142], ["N", 0.3321, 0.4941, 0.0134], ["N", 0.4961, 0.8235, 0.014], ["N", 0.4963, 0.3254, 0.0138], ["N", 0.6653, 0.6588, 0.0124], ["N", 0.8302, 0.9921, 0.0147], ["N", 0.6652, 0.1607, 0.0145], ["N", 0.8347, 0.4925, 0.0139], ["N", 0.9998, 0.8253, 0.0142], ["N", 0.0008, 0.3224, 0.0135], ["Ga", 0.1659, 0.6656, 0.0545], ["Ga", 0.3327, 0.9991, 0.0557], ["Ga", 0.1668, 0.1663, 0.0559], ["Ga", 0.3331, 0.4999, 0.0552], ["Ga", 0.4989, 0.8308, 0.0556], ["Ga", 0.4976, 0.3327, 0.0563], ["Ga", 0.6665, 0.6657, 0.055], ["Ga", 0.8328, 0.9984, 0.0563], ["Ga", 0.6663, 0.1646, 0.0569], ["Ga", 0.8359, 0.5014, 0.0562], ["Ga", 0.0004, 0.8319, 0.0557], ["Ga", 0.0012, 0.3327, 0.0557], ["N", 0.0, 0.5, 0.0698], ["N", 0.1667, 0.8333, 0.0698], ["N", 0.0, 0.0, 0.0698], ["N", 0.1667, 0.3333, 0.0698], ["N", 0.3333, 0.6667, 0.0698], ["N", 0.3333, 0.1667, 0.0698], ["N", 0.5, 0.5, 0.0698], ["N", 0.6667, 0.8333, 0.0698], ["N", 0.5, 0.0, 0.0698], ["N", 0.6667, 0.3333, 0.0698], ["N", 0.8333, 0.6667, 0.0698], ["N", 0.8333, 0.1667, 0.0698], ["Ga", 0.0, 0.5, 0.112], ["Ga", 0.1667, 0.8333, 0.112], ["Ga", 0.0, 0.0, 0.112], ["Ga", 0.1667, 0.3333, 0.112], ["Ga", 0.3333, 0.6667, 0.112], ["Ga", 0.3333, 0.1667, 0.112], ["Ga", 0.5, 0.5, 0.112], ["Ga", 0.6667, 0.8333, 0.112], ["Ga", 0.5, 0.0, 0.112], ["Ga", 0.6667, 0.3333, 0.112], ["Ga", 0.8333, 0.6667, 0.112], ["Ga", 0.8333, 0.1667, 0.112], ["N", 0.1667, 0.6667, 0.1259], ["N", 0.3333, 1.0, 0.1259], ["N", 0.1667, 0.1667, 0.1259], ["N", 0.3333, 0.5, 0.1259], ["N", 0.5, 0.8333, 0.1259], ["N", 0.5, 0.3333, 0.1259], ["N", 0.6667, 0.6667, 0.1259], ["N", 0.8333, 1.0, 0.1259], ["N", 0.6667, 0.1667, 0.1259], ["N", 0.8333, 0.5, 0.1259], ["N", 0.0, 0.8333, 0.1259], ["N", 1.0, 0.3333, 0.1259], ["Ga", 0.1667, 0.6667, 0.1681], ["Ga", 0.3333, 1.0, 0.1681], ["Ga", 0.1667, 0.1667, 0.1681], ["Ga", 0.3333, 0.5, 0.1681], ["Ga", 0.5, 0.8333, 0.1681], ["Ga", 0.5, 0.3333, 0.1681], ["Ga", 0.6667, 0.6667, 0.1681], ["Ga", 0.8333, 1.0, 0.1681], ["Ga", 0.6667, 0.1667, 0.1681], ["Ga", 0.8333, 0.5, 0.1681], ["Ga", 0.0, 0.8333, 0.1681], ["Ga", 1.0, 0.3333, 0.1681], ["N", 0.0, 0.5, 0.1819], ["N", 0.1667, 0.8333, 0.1819], ["N", 0.0, 0.0, 0.1819], ["N", 0.1667, 0.3333, 0.1819], ["N", 0.3333, 0.6667, 0.1819], ["N", 0.3333, 0.1667, 0.1819], ["N", 0.5, 0.5, 0.1819], ["N", 0.6667, 0.8333, 0.1819], ["N", 0.5, 0.0, 0.1819], ["N", 0.6667, 0.3333, 0.1819], ["N", 0.8333, 0.6667, 0.1819], ["N", 0.8333, 0.1667, 0.1819], ["Ga", 0.0, 0.5, 0.2241], ["Ga", 0.1667, 0.8333, 0.2241], ["Ga", 0.0, 0.0, 0.2241], ["Ga", 0.1667, 0.3333, 0.2241], ["Ga", 0.3333, 0.6667, 0.2241], ["Ga", 0.3333, 0.1667, 0.2241], ["Ga", 0.5, 0.5, 0.2241], ["Ga", 0.6667, 0.8333, 0.2241], ["Ga", 0.5, 0.0, 0.2241], ["Ga", 0.6667, 0.3333, 0.2241], ["Ga", 0.8333, 0.6667, 0.2241], ["Ga", 0.8333, 0.1667, 0.2241], ["N", 0.1667, 0.6667, 0.2379], ["N", 0.3333, 1.0, 0.2379], ["N", 0.1667, 0.1667, 0.2379], ["N", 0.3333, 0.5, 0.2379], ["N", 0.5, 0.8333, 0.2379], ["N", 0.5, 0.3333, 0.2379], ["N", 0.6667, 0.6667, 0.2379], ["N", 0.8333, 1.0, 0.2379], ["N", 0.6667, 0.1667, 0.2379], ["N", 0.8333, 0.5, 0.2379], ["N", 0.0, 0.8333, 0.2379], ["N", 1.0, 0.3333, 0.2379], ["H", 0.3333, 1.0, 0.2599], ["H", 0.1667, 0.1667, 0.2599], ["H", 0.3333, 0.5, 0.2599], ["H", 0.5, 0.8333, 0.2599], ["H", 0.6667, 0.6667, 0.2599], ["H", 0.6667, 0.1667, 0.2599], ["H", 0.8333, 0.5, 0.2599], ["H", 0.0, 0.8333, 0.2599], ["H", 1.0, 0.3333, 0.2599], ["O", 0.2694, 0.1961, 0.7781], ["Ge", 0.6835, 0.6488, 0.8431], ["O", 0.515, 0.3808, 0.8181], ["Ge", 0.4748, 0.7018, 0.7841], ["O", 0.3028, 0.6398, 0.9592], ["O", 0.8558, 0.7244, 0.7531], ["O", 0.9893, 0.2079, 0.8625], ["O", 0.4761, 0.038, 0.6461], ["O", 0.9878, 0.6677, 0.905], ["O", 0.0602, 0.976, 0.822], ["Ge", 0.0584, 0.7797, 0.6729], ["O", 0.6287, 0.9597, 0.9077], ["O", 0.4485, 0.0858, 0.9156], ["O", 0.9207, 0.0307, 0.6937], ["O", 0.7735, 0.248, 0.914], ["O", 0.1792, 0.8881, 0.6456], ["Ge", 0.8241, 0.0298, 0.6626], ["O", 0.3234, 0.4549, 0.6919], ["O", 0.2254, 0.8429, 0.7418], ["O", 0.817, 0.3851, 0.6864], ["O", 0.3259, 0.1521, 0.9585], ["Ge", 0.7048, 0.9931, 0.8137], ["Ge", 0.276, 0.981, 0.9324], ["O", 0.6637, 0.8396, 0.9601], ["Ge", 0.3284, 0.3135, 0.9437], ["O", 0.654, 0.4562, 0.7555], ["Ge", 0.6566, 0.4427, 0.7938], ["Er", 0.0988, 0.1957, 0.8262], ["Ge", 0.922, 0.2703, 0.935], ["Er", 0.4632, 0.3409, 0.8713], ["O", 0.8201, 0.2645, 0.7603], ["O", 0.2269, 0.6141, 0.738], ["Ge", 0.2027, 0.7294, 0.7733], ["O", 0.2351, 0.8888, 0.857], ["Er", 0.942, 0.1533, 0.7339], ["O", 0.8827, 0.0619, 0.805], ["Er", 0.4636, 0.9569, 0.8755], ["O", 0.6467, 0.8243, 0.7968], ["O", 0.0006, 0.4838, 0.6437], ["O", 0.6255, 0.402, 0.9112], ["O", 0.4764, 0.4524, 0.9598], ["O", 0.6112, 0.0425, 0.7919], ["Ge", 0.933, 0.3459, 0.6678], ["Ge", 0.1195, 0.7335, 0.8782], ["O", 0.555, 0.2473, 0.7834], ["O", 0.5594, 0.0913, 0.734], ["O", 0.3118, 0.1762, 0.6436], ["O", 0.5159, 0.5675, 0.861], ["Er", 0.1551, 0.2004, 0.6763], ["O", 0.5002, 0.5345, 0.6439], ["O", 0.2131, 0.4309, 0.851], ["O", 0.7054, 0.0672, 0.6847], ["O", 0.6622, 0.4125, 0.6424], ["O", 0.8342, 0.6278, 0.9606], ["Ge", 0.9912, 0.9902, 0.9285], ["Er", 0.7894, 0.6293, 0.919], ["O", 0.0186, 0.3015, 0.6928], ["Ge", 0.3459, 0.5183, 0.6572], ["O", 0.8567, 0.855, 0.9077], ["O", 0.4758, 0.6126, 0.754], ["O", 0.8548, 0.1928, 0.6436], ["Er", 0.8114, 0.998, 0.88], ["Ge", 0.8065, 0.5644, 0.7375], ["O", 0.7103, 0.94, 0.7341], ["O", 0.7559, 0.5849, 0.7014], ["O", 0.8085, 0.4454, 0.8073], ["Ge", 0.6362, 0.1658, 0.7671], ["O", 0.9812, 0.9546, 0.9641], ["Ge", 0.1844, 0.9209, 0.8231], ["O", 0.0774, 0.3489, 0.758], ["Er", 0.1483, 0.6172, 0.932], ["Er", 0.1874, 0.042, 0.7405], ["O", 0.3727, 0.7847, 0.7853], ["Ge", 0.9797, 0.4323, 0.7632], ["Ge", 0.6436, 0.9721, 0.9454], ["O", 0.1591, 0.5948, 0.8806], ["O", 0.2653, 0.8356, 0.9068], ["Ge", 0.8707, 0.5135, 0.8424], ["O", 0.4365, 0.8403, 0.7022], ["O", 0.0815, 0.5614, 0.7884], ["O", 0.1748, 0.2983, 0.9595], ["O", 0.7331, 0.5328, 0.8601], ["O", 0.5154, 0.9956, 0.9616], ["O", 0.3569, 0.0405, 0.8123], ["O", 0.2932, 0.065, 0.6955], ["Ge", 0.7776, 0.5026, 0.6695], ["O", 0.1686, 0.2112, 0.723], ["O", 0.1236, 0.8168, 0.7917], ["Ge", 0.3807, 0.2085, 0.8066], ["O", 0.9025, 0.6676, 0.6511], ["O", 0.941, 0.1184, 0.9193], ["O", 0.1495, 0.0108, 0.9143], ["O", 0.7173, 0.6273, 0.8062], ["O", 0.3349, 0.3185, 0.9068], ["O", 0.705, 0.8712, 0.6465], ["Ge", 0.0587, 0.3971, 0.8728], ["Ge", 0.2647, 0.7526, 0.7148], ["O", 0.6657, 0.0076, 0.8489], ["O", 0.9087, 0.3918, 0.8565], ["O", 0.0086, 0.6843, 0.8449], ["O", 0.9423, 0.5282, 0.7376], ["O", 0.4162, 0.7582, 0.8569], ["O", 0.9759, 0.4275, 0.9585], ["O", 0.1975, 0.3614, 0.6425], ["O", 0.9924, 0.0548, 0.6436], ["O", 0.2925, 0.2151, 0.8398], ["O", 0.9708, 0.9838, 0.7514], ["Er", 0.8777, 0.8565, 0.7932], ["O", 0.0583, 0.3907, 0.9113], ["Ge", 0.3403, 0.0509, 0.661], ["Ge", 0.6163, 0.2424, 0.9064], ["Ge", 0.5995, 0.9788, 0.7139], ["O", 0.8035, 0.137, 0.9613], ["O", 0.7836, 0.8263, 0.8469], ["O", 0.1426, 0.6939, 0.6866], ["Ge", 0.3723, 0.5945, 0.8471], ["Er", 0.825, 0.8333, 0.7179], ["O", 0.3303, 0.659, 0.6455], ["Er", 0.2838, 0.4431, 0.7365], ["O", 0.4016, 0.5721, 0.8108], ["O", 0.1954, 0.8455, 0.9588], ["O", 0.0187, 0.857, 0.7001], ["O", 0.5612, 0.2012, 0.8699]]}, "definitions": "The barrier for holes is the channel's valence edge less the insulator's, and that for electrons is the insulator's conduction edge less the channel's. By our own rule, the glass's valence edge passes over one filled level for every 20 anions, which in oxides usually puts it 0.2 to 0.7 eV under the highest, and with nitrogen can put it further. Its conduction edge passes over up to as many empty levels that are spread over fewer than ten atoms.", "run_times": ["r²SCAN and HSE06 on the channel's crystal in our DFT code (4 atoms): 11 s on 16 vCPUs (Intel Xeon).", "melt, quench and vibrations of the glass with PET-MAD, 6 runs (114 atoms): 1,905 to 2,795 s each on 4 vCPUs (AMD EPYC).", "r²SCAN relaxation of the glass in our DFT code, 6 runs (114 atoms): 158 to 923 s each on 16 vCPUs (AMD EPYC, Intel Xeon).", "levels of the glass in our DFT code, once with HSE06 and twice with dielectric-dependent PBE0, 6 runs (114 atoms): 340 to 651 s each on 16 vCPUs (AMD EPYC, Intel Xeon).", "melt and quench of the insulator on the channel with PET-MAD, 10 runs (291 atoms): 856 to 1,694 s each on 16 vCPUs (AMD EPYC, Intel Xeon).", "r²SCAN relaxation of the stack in our DFT code, 10 runs (381 atoms): 420 to 1,597 s each on 16 vCPUs (AMD EPYC, Intel Xeon)."]}